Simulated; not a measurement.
{"fragment": "Si2Cl6", "formula": "Si2Cl6", "covered_by": "Si*, 14 in the cell, or 13.4 a nm²", "face": "δ-Ni₂Si(100)", "about": "Part of a network of reactions for the thermal atomic layer deposition of Ni2Si on itself. The slab was cut from the crystal at rev-vdW-DF2's lattice (a = 5.016, b = 3.715, c = 7.040 Å), and is 6.9 Å thick, with its lowest 44% of atoms held and Ni outermost. In rev-vdW-DF2 it had the lowest surface energy, by only 1 to 3%, of 57 endings of 9 low-index faces that aren't polar, each in its smallest cell, at chemical potentials midway between those of the film's equilibria with its two neighbouring solids. In rev-vdW-DF2's tests of this slab with Cl, CO and an adatom, a finer k-mesh than the energies' moved an energy of adsorption by up to 0.007 eV (0.5%), a wider cell (where the site was the same) by 0.009 eV (0.7%), and more held layers by 0.07 eV (5.0%), where the percentages are of those energies' mean size. The film is taken to be this form of the crystal, though it may grow in another, or be amorphous.", "method": "Plane-wave PAW DFT in our DFT code. rev-vdW-DF2 made the structures and vibrations, from starts that learned potentials proposed, and r²SCAN+rVV10, optB88-vdW and RPBE are single points on those structures. optB88-vdW is close kin to rev-vdW-DF2, so their agreement shows little. RPBE has no dispersion, so it binds large fragments too weakly, to the slab and to each other. A star marks what is adsorbed. Energies are electronic, with no zero-point energy unless they say so. PET-MAD ran with D3 dispersion. The slab is Ni48Si24, with its lowest 32 atoms held, in a cell of 1.05 nm² by 27.5 Å, with a dipole correction. Its k-mesh is 2×2 shifted for structures and 3×3 for energies, which are extrapolated from a Gaussian smearing of 0.2 eV. Each energy had a search for lower electronic states. rev-vdW-DF2's also tested for a magnet, and the other methods have spin only where it found one. In a bond or a structure the slab's atoms are marked (s) and the layer's (l), and z is from the slab's highest atom under the layer alone. Atoms count as bonded within 1.22 times the sum of their covalent radii plus 0.1 Å, and hollows of different stacking aren't told apart. Wavenumbers are with the slab held still, so by the reduced mass the stretch of a bond to one of its atoms is too low, by up to about half where that atom is much the lighter. The layer is held still too, so the stretch of a heavy atom's bond to one of its light atoms can be several times too low. The layer serves as the surface. Its atoms stay near their places in the lowest arrangement found in which all touch the slab, and none of the slab's moves by over about 1.8 Å. Each energy is taken against that layer alone. Whatever the equation names is added to the whole layer. Whether such a layer would form, or last at a process's temperature, isn't tested here.", "the_layer_alone_in_rev-vdW-DF2": {"copies_by_their_bonds": {"Si to 2 Ni": 4, "Si to 3 Ni and 2 Si": 4, "Si to 2 Ni and 1 Si": 2, "Si to 3 Ni and 1 Si": 2, "Si to 1 Ni": 2}, "contacts_of_bonding_length_between_copies": {"Si–Si": 18}}, "known_errors": ["Against 9 binding energies of H, O and small molecules on Ru, Rh and Ir, derived from measurements, the mean absolute error was 0.33 eV (29% of the mean size) in rev-vdW-DF2, 0.49 (43%) in r²SCAN+rVV10, 0.33 (29%) in optB88-vdW and 0.29 (25%) in RPBE. In rev-vdW-DF2, all of them were too strong. RPBE's error is mostly that of NH₃ and two alkanes, which it binds too weakly or not at all. In rev-vdW-DF2, 7 differences between them of over 0.2 eV (0.61 on average) were 25% off, and 100% had the right sign. So rev-vdW-DF2 missed our pass mark (0.2 eV and 25%, with differences under 50% off and 85% right in sign). Trends between faces are barely tested. No measured case had a halogen, a precursor or a large ligand, or was on Mo or a compound.", "That check is of clean faces. Among spectators only two values were checked, water's binding among O on Ru and CO's barrier to burning among O on Rh (with 0.44 of a layer, against the measured 0.5), and the mean absolute error was 0.18 eV (20% of the mean size) in rev-vdW-DF2, 0.33 (37%) in r²SCAN+rVV10, 0.18 (21%) in optB88-vdW and 0.27 (30%) in RPBE. These are too few for a pass.", "A lower arrangement may exist. A fragment that is no step's reactant has seldom had such a start.", "Of 161 random states and tops on covered faces, a search twice as long from another seed found one lower by over 0.1 eV for 29 (18%), by 1.12 eV at most, and only a higher one for 25. It found one for 1 of the 2 that had none.", "In 14 random cases with no spin in the narrower cells, VASP's r²SCAN+rVV10 gave the saddles' heights over their two ends within 0.008 eV of this program's on average (1.0% of their mean size), and 0.04 eV at worst."], "search": "The learned potential PET-MAD relaxed 112 starts, and then 96 changes to the lowest. The starts brought the free molecule down onto the layer, so a lower form may lie behind a barrier. Another learned potential relaxed the lowest again, with more starts. DFT relaxed 5 of the proposed structures.", "reaction": "Si2Cl6(g) → Si2Cl6*", "its_energy_eV": {"covered": {"rev-vdW-DF2": -0.6, "r²SCAN+rVV10": -0.61, "optB88-vdW": -0.76, "RPBE": 0.43, "range": "1.19 eV, 198% of their mean size (0.16 eV without RPBE)", "signs": "differ, but only by RPBE's"}, "clean": {"rev-vdW-DF2": -1.1, "r²SCAN+rVV10": -1.34, "optB88-vdW": -1.19, "RPBE": 0.27}}, "rise_from_the_clean_face_eV": {"rev-vdW-DF2": 0.5, "r²SCAN+rVV10": 0.73, "optB88-vdW": 0.42, "RPBE": 0.17, "range": "0.56 eV, 123% of their mean size (0.31 eV without RPBE)", "signs": "agree"}, "in_rev-vdW-DF2": {"bonded": "no bond to the slab", "bonded_on_the_clean_face": "Cl to 1 Ni (×2)", "bonds_to_the_slab_Å": "none, and the nearest contact is 3.62 Å", "own_bonds_Å": {"Cl1–Si2": 2.05, "Si2–Cl3": 2.05, "Si2–Cl4": 2.05, "Si2–Si5": 2.36, "Si5–Cl6": 2.05, "Si5–Cl7": 2.05, "Si5–Cl8": 2.06}, "bader_charge_e": -0.07, "bader_charges_e": {"Cl1": -0.73, "Si2": 2.16, "Cl3": -0.73, "Cl4": -0.71, "Si5": 2.13, "Cl6": -0.73, "Cl7": -0.71, "Cl8": -0.74}, "work_function_eV": {"the_layer_alone": 4.92, "with_it": 4.81}, "wavenumbers_cm-1": "13 14 21 29 31 33 39 72 77 113 118 127 161 169 193 199 225 325 429 551 558 568 577 583", "structure_Å": "Cl1 0.00 0.00 4.81; Si2 0.38 1.81 5.70; Cl3 -0.99 3.20 5.09; Cl4 0.23 1.55 7.73; Si5 2.56 2.59 5.23; Cl6 3.78 1.04 4.66; Cl7 3.33 3.46 6.92; Cl8 2.55 4.03 3.76"}, "notes": ["Si2Cl6* is bound differently on the clean face (Cl to 1 Ni (×2)), so the two faces' values are of unlike states."], "run_times": ["a search for a fragment's layers with the learned potential PET-MAD (97 atoms): 3,870 s on 16 vCPUs (AMD EPYC).", "anneals by molecular dynamics, and relaxations with a learned potential, and not DFT (86 atoms): 100 s on one shared H100.", "relaxations with a learned potential, and not DFT, 2 runs (86 to 94 atoms): 1 to 17 s each on one shared H100.", "rev-vdW-DF2 relaxation of a slab in our DFT code, 9 runs (86 to 94 atoms): 56 to 302 s each on 16 vCPUs (AMD EPYC, Intel Xeon).", "rev-vdW-DF2 single point on a slab in our DFT code, with a search for lower electronic states, 4 runs (86 to 94 atoms): 29 to 404 s each on 16 vCPUs (AMD EPYC).", "a search for a fragment's poses with the learned potential PET-MAD (94 atoms): 846 s on 16 vCPUs (Intel Xeon).", "r²SCAN+rVV10 single point on a slab in our DFT code, with a search for lower electronic states, 2 runs (86 to 94 atoms): 191 to 289 s each on 16 vCPUs (AMD EPYC).", "optB88-vdW single point on a slab in our DFT code, with a search for lower electronic states, 2 runs (86 to 94 atoms): 109 to 180 s each on 16 vCPUs (Intel Xeon).", "RPBE single point on a slab in our DFT code, with a search for lower electronic states, 2 runs (86 to 94 atoms): 39 to 68 s each on 16 vCPUs (AMD EPYC, Intel Xeon).", "rev-vdW-DF2 force constants of an adsorbate by finite differences in our DFT code, 2 runs (94 atoms): 377 to 1,056 s each on 16 vCPUs (AMD EPYC, Intel Xeon)."]}